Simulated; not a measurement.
{"formula": "Zn3WN4", "space_group": "Pmn2_1", "property": "point defect", "of": {"defect": "W vacancy"}, "method": {"name": "r²SCAN supercell at one k-point, searched from several starting structures in PBEsol, corrected for its size, and set against HSE06's band edges", "program": "VASP 6.6.1, with our DFT code for the band edges and the permittivity, and pydefect 0.10.1 for the correction", "known_error": "This sort of defect wasn't checked systematically, but donors' levels deeper than 0.1 eV were 0.4 eV from measured ones on average, and anion vacancies' 0.6 eV; formation energies were 0.5 eV off for Schottky and Frenkel pairs, nearly all in halides, and a like calculation of neutral oxygen vacancies was 0.8 eV off."}, "notes": ["Charges from +4 to −6 were calculated, in a supercell of 64 atoms whose images lie 10.1 Å apart. There, at one mean-value k-point, away from Γ, VASP relaxed 92 defect structures with PBEsol, and then, with r²SCAN, the best at each charge that the defect held. A relaxation stops, often at its first step in the second functional, once it is predicted to gain under 4 meV more in the first or 8 meV in the second, and that gain is counted. One that runs out of steps may have up to 50 meV left. The size correction (after Kumagai and Oba) uses a static permittivity of 11.4 to 13.6 by axis.", "The remaining notes are on the crystal's structure and ground state.", "The gap in r²SCAN is typically 20 to 30% too narrow, by our tests."], "caution": "Some of these results are doubtful; see the notes after them.", "values": {"host_band_gap_eV": 3.84, "stable_charges": [4, 2, 0, -1, -2, -3, -4], "further_charges_may_be_stable": true, "transition_levels": [{"charges": "+4/+2", "above_valence_band_eV": 0.41, "below_conduction_band_eV": 3.43}, {"charges": "+2/0", "above_valence_band_eV": 1.73, "below_conduction_band_eV": 2.12}, {"charges": "0/-1", "above_valence_band_eV": 2.65, "below_conduction_band_eV": 1.19}, {"charges": "-1/-2", "above_valence_band_eV": 3.13, "below_conduction_band_eV": 0.71}, {"charges": "-2/-3", "above_valence_band_eV": 3.79, "below_conduction_band_eV": 0.06}, {"charges": "-3/-4", "above_valence_band_eV": 3.82, "below_conduction_band_eV": 0.02}], "formation_energy_with_fermi_level_at_valence_band_top_eV": {"+4": 2.78, "+3": 3.55, "+2": 3.61, "+1": 5.67, "0": 7.06, "-1": 9.71, "-2": 12.85, "-3": 16.63, "-4": 20.45, "-5": 24.32, "-6": 28.44}, "formation_energy_with_fermi_level_in_mid_gap_eV": 7.06, "growth_for_these_energies": {"chemical_potentials_from_elements_at_0_K_eV": {"W": -0.23}, "in_equilibrium_with": ["elemental Zn", "solid W₂N₃ from the Materials Project"]}, "unpaired_electrons": {"+4": 0, "+2": 0, "0": 0, "-1": 1, "-2": 0, "-3": 1, "-4": 2}, "capture_of_a_carrier": {"charge_before": 1, "captures": "hole", "zero_phonon_line_eV": 2.06, "relaxation_energy_eV": 0.84, "mean_phonon_energy_meV": 81, "huang_rhys_factor": 10.4, "classical_barrier_to_nonradiative_capture_eV": 0.44, "emission_peak_if_radiative_eV": 1.22, "emission_width_at_300_K_eV": 0.64}}, "structure": {"cell": {"a": 6.514, "b": 5.634, "c": 5.309}, "sites": [["Zn", "2a", 0, 0.1676, 0], ["Zn", "4b", 0.2487, 0.3324, 0.4993], ["W", "2a", 0, 0.83, 0.5], ["N", "2a", 0, 0.1433, 0.6163], ["N", "2a", 0, 0.8292, 0.1498], ["N", "4b", 0.2366, 0.6735, 0.6159]], "relaxed_in": "r²SCAN", "starting_structure": "a calculated one from the Materials Project"}, "ground_state": {"method": "r²SCAN", "program": "our DFT code", "energy_above_hull_meV_per_atom": 0, "magnetic_order": "none"}, "notes_on_the_results": {"notes": ["Aligned by the mean electrostatic potential, HSE06's valence-band top lies 0.57 eV below r²SCAN's, and its conduction-band bottom 0.25 eV above r²SCAN's, whose gap is 3.02 eV with the supercell's settings. These values leave out spin–orbit coupling, which hardly changes the ground state's gap. Unless it is said below, a deep level stays put while those edges move, so its depth changes by that edge's shift.", "The level (+4/+2) takes more than one electron at once (negative U), and there the charge +3 lies 0.36 eV higher. The level (+2/0) takes more than one electron at once (negative U), and there the charge +1 lies 0.33 eV higher.", "At a charge of −4, with two unpaired electrons and 85% of the atoms' spin on three N, its 4 nearest N (at first 1.87 Å away) move by 0.2 to 0.8 Å outwards. At a charge of −3, with one unpaired electron and 60% of the atoms' spin on one N, one N atom nearby moves 2.0 Å, into the empty site, and then has 2 N at 1.42 Å. At a charge of −2, one N atom nearby moves 2.1 Å, into the empty site, and then has 3 N at 1.50 Å. At a charge of −1, with one unpaired electron and 49% of the atoms' spin on one N, one N atom nearby moves 2.4 Å, into the empty site, and then has 3 N at 1.42 Å. At a charge of 0, one N atom nearby moves 2.5 Å, into the empty site, and then has 3 N at 1.35 to 1.38 Å.", "By these energies the crystal can't form from N₂ at 1000 K and 1 bar (−1.03 eV for N), so the growth that needs the least of that gas is taken, whether or not it is the best.", "At a charge of +1 the defect can capture a hole from the valence-band top, which frees 2.06 eV. The atoms then move, by 2.1 amu^½ Å in mass-weighted distance, and give 0.84 eV to phonons, so the emission peaks at 1.22 eV. Of that relaxation, 0.21 eV is the correction for the cell's size, mostly for the ions' polarisation beyond it. The motion and its forces are only those within the cell. By the forces that set off that motion, the phonons' mean energy is 81 meV, and so the Huang–Rhys factor is 10. That makes the band 0.61 eV wide at half its height in the cold, and 0.64 eV at 300 K. The two states' parabolas cross 0.44 eV up, which is the classical barrier to capture without light. Any error in HSE06's gap passes into these energies. This capture is at the level (+2/+1), 2.06 eV above the valence-band top and 1.79 eV below the conduction-band bottom. That isn't among the levels above, since the state at a charge of +1 misses being stable by 0.33 eV where it comes nearest. In that state, with one unpaired electron and 47% of the atoms' spin on one N, one N atom nearby moves 2.3 Å, into the empty site, and then has 3 N at 1.43 Å. Stiff modes rule the phonons' mean energy, so the Huang–Rhys factor is a lower bound. In our tests in GaN, this method's emission peaks were 0.15 to 0.9 eV too low.", "At a charge of −4 or above, the vacancy's holes can bond the anions around it in many ways. So further starting structures brought those anions together, or moved one towards the empty site. The most promising new structures, if any, were also relaxed in r²SCAN, and count where it finds them clearly lower. A still lower one isn't ruled out. That near the conduction-band bottom, and at so high a charge, (−2/−3) and (−3/−4) may not lie in the gap at all, given the error of the correction for the cell's size.", "With the Fermi level at the conduction-band bottom, Zn on W's site and a distant vacancy of Zn together cost 5.6 eV less, so there this vacancy may turn into such a pair.", "At a charge of −5 and −6, where it isn't stable, the last carriers may be the band's own, which only so small a cell holds near the defect. The size correction reaches 7.4 eV, so the energy at a charge of −3, −4, −5 and −6 is less sure. The level (+4/+2) lies inside r²SCAN's own valence band, and would leave the gap if it moved with that edge to HSE06's. The level (−2/−3) lies inside r²SCAN's own conduction band, and would leave the gap if it moved with that edge to HSE06's. The level (−3/−4) lies inside r²SCAN's own conduction band, and would leave the gap if it moved with that edge to HSE06's. The charge −3 is stable by only 0.02 eV, which is within this method's error, so it may not be stable at all. Its structure at a charge of +4 and +2 isn't described here, and may differ by bonds that are broken or made. Each charge's spin was chosen at a k-point that splits degenerate levels, and in PBEsol unless another came close there, so a higher one may be the true one. At a charge of −2, −1 and 0 it has in effect become N on W's site beside a vacancy of N. No barrier to that change was calculated, so a plain vacancy may persist, with other levels. Only the nearest neighbours are listed, so longer bonds may be left out. HSE06 often makes so wide a gap too narrow, by a few tenths of an eV or, in the widest, by over 2 eV, so levels may lie further from one edge or both than is given, and one just inside the true gap may be missed. The edges' error also passes into the formation energies of charged states, and of those with a shallow or localised carrier."]}, "run_times": {"this_property": ["Our DFT code, r²SCAN single point (16 atoms, 48 k-points): 11 s on 4 vCPUs (AMD EPYC).", "Our DFT code, HSE06 single point with band energies (16 atoms, 54 k-points, bands at 6 k-points): 1.8 min on 16 vCPUs (AMD EPYC).", "Our DFT code, r²SCAN single point with band energies (16 atoms, 108 k-points, bands at 4 k-points): 21 s on 4 vCPUs (AMD EPYC).", "Our DFT code, r²SCAN DFPT Γ-point phonons, permittivity and Born charges with their ground state (16 atoms, 48 k-points, further k-points of its own for the field's response): 45 s on 16 vCPUs (AMD EPYC).", "pydefect, finite-size charge corrections, 106 runs: 2 to 4 s each on 4 vCPUs, summing to 4.0 min.", "Its runs, timed or not, include those on the perfect crystal, and any on an element, but not those behind its hull of competing phases."]}}